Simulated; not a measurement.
{"formula": "SrCdGe", "space_group": "Pnma", "property": "surface energy and work function", "of": {"face": "(0 0 1)", "termination": "Sr, with Ge at 0.73 Å beneath it as cut"}, "method": {"name": "r²SCAN on a slab", "program": "dft", "known_error": "In our r²SCAN tests, work functions were 0.2 eV too low on average and up to 0.7 (37 faces of 16 crystals), and five elements' mean surface energies within 21% of measurement; compounds' are untested."}, "notes": ["The surface stress is rough: in our test on one face of a metal, it went from 0.8 to 1.9 N/m with the mesh and the thickness.", "The cut breaks 16.5 Sr–Cd (3.34 to 3.40 Å), 11.0 Sr–Ge (3.32 Å) and 5.5 Cd–Ge (2.89 Å) bonds per nm², for the two new faces together.", "The slab is bare and stoichiometric. A learned potential (PET-OMat) chose its cut and starting positions, from which r²SCAN relaxed it. A reconstruction may have been missed, and no other thickness was tried."], "values": {"surface_energy_J_per_m2": 0.79, "work_function_eV": 2.25, "tensile_surface_stress_averaged_over_directions_N_per_m": 1.1, "outer_atoms_move_out_from_slab_middle_A": {"Sr": 0.01}}, "structure": {"cell": {"a": 7.851, "b": 4.645, "c": 8.429}, "sites": [["Sr", "4c", 0.0114, 0.25, 0.1918], ["Cd", "4c", 0.1582, 0.25, 0.5711], ["Ge", "4c", 0.2801, 0.25, 0.8948]], "relaxed_in": "r²SCAN", "starting_structure": "a calculated one from the Materials Project", "slab": {"atoms": 24, "thickness_A": 16.9, "surface_cell": {"a": 4.64, "b": 7.85, "gamma": 90.0}}}, "ground_state": {"method": "r²SCAN", "program": "dft", "energy_above_hull_meV_per_atom": 0, "magnetic_order": "none"}, "run_times": {"this_property": ["The learned potential PET-OMat, first guess at the structure, which DFT may not use (12 atoms): 6 s on 4 vCPUs (AMD EPYC).", "The learned potential PET-OMat, screening and relaxations of candidate slabs, 3 runs (at most 112 atoms): from 47 s (1 face) to 3.7 min (13 faces) on 16 vCPUs (AMD EPYC), summing to 5.5 min.", "r²SCAN relaxation in a fixed cell, 3 runs (24 atoms, cell with vacuum, 5 steps): from 48 s to 73 s (both of those: 40 k-points) on 16 vCPUs (Intel Xeon), summing to 3.1 min.", "r²SCAN single point, 6 runs: from 30 s (12 atoms, 756 k-points) to 65 s (24 atoms, 84 k-points, cell with vacuum) on 16 vCPUs (Intel Xeon), summing to 4.9 min.", "Together these used 3.6 vCPU-hours.", "These runs were for 3 cuts of its faces together."]}}